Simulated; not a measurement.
{"formula": "CaV2O4", "space_group": "C222_1", "property": "surface energy and band edges", "of": {"face": "(1 1 0)", "termination": "O, with 2 V at 0.20 Å beneath it as cut"}, "method": {"name": "r²SCAN+U (U = 1 eV on V) on a slab", "program": "dft", "known_error": "Magnets with a gap are untested, and on ten faces of other crystals ionisation energies were on average 0.8 eV too low in r²SCAN and 0.4 eV off in HSE06, and up to 1.7 and 1.1 too low. No slab in those tests had a U."}, "notes": ["The slab was started in the crystal's magnetic order, and no other was tried at the face.", "The band edges are the crystal's own, and leave out the face's states in the gap.", "The moments are sizes, for each element's outermost atoms, however deep those lie. Each is within a sphere whose radius is about 0.4 of its atom's shortest bond, so a change in that bond at the face changes the value by that alone.", "The cut breaks 15.6 V–O (2.03 to 2.17 Å) and 11.7 Ca–O (2.31 to 2.40 Å) bonds per nm², for the two new faces together.", "The slab is bare and stoichiometric. A learned potential (PET-OMat) chose its cut and starting positions, from which r²SCAN+U relaxed it, with its middle held. A reconstruction may have been missed.", "The remaining notes are on the crystal's structure and ground state.", "In our tests on oxides, the gap in r²SCAN with a U missed measured ones by 0.5 eV on average, and was about as often too wide as too narrow.", "r²SCAN+U can choose the wrong magnetic order, or give one to a crystal that really has none.", "With a U, an order of the d orbitals can distort a crystal far more than it really does."], "caution": "Some of these results are doubtful; see the notes after them.", "structure": {"cell": {"a": 3.031, "b": 9.789, "c": 9.98}, "sites": [["Ca", "4b", 0, 0.1142, 0.25], ["V", "8c", 0.0014, 0.3678, 0.0687], ["O", "4a", 0.9737, 0, 0], ["O", "4b", 0, 0.4363, 0.25], ["O", "8c", 0.0108, 0.2686, 0.8929]], "relaxed_in": "r²SCAN+U (U = 1 eV on V)", "starting_structure": "a calculated one from the Open Quantum Materials Database", "slab": {"atoms": 84, "thickness_A": 17.4, "surface_cell": {"a": 5.12, "b": 9.98, "gamma": 90.0}}}, "values": {"surface_energy_J_per_m2": 1.44, "ionisation_energy_eV": 4.08, "electron_affinity_eV": 2.68, "gap_at_face_eV": 0.97, "filled_surface_states_above_valence_top_eV": 0.42, "tensile_surface_stress_averaged_over_directions_N_per_m": 0.1, "outer_atoms_move_out_from_slab_middle_A": {"O": 0.23}, "moment_within_spheres_of_topmost_atoms_μB": {"V": 1.39}, "their_moment_within_spheres_in_the_crystal_μB": {"V": 1.46}}, "ground_state": {"method": "r²SCAN+U", "program": "dft", "energy_above_hull_meV_per_atom": 9, "magnetic_order": "antiferromagnetic"}, "notes_on_the_results": {"notes": ["A calculation of the band edges in HSE06 failed.", "The surface stress isn't converged with thickness: a thinner slab gives -0.2 N/m.", "In the slab's middle, the orbitals that have a U started from the crystal's own filling. Near its faces they went on from a thinner slab's, which had started from that too. The free atoms were slightly shaken. Some or all of the outer V ions ended in another filling than the crystal's. The outer ions' other fillings weren't searched, and one may lie lower.", "The remaining notes are on the crystal's structure and ground state.", "The crystal's relaxation began in space group Cmcm with 14 atoms in the primitive cell, and didn't keep that symmetry.", "The crystal lies 9 meV per atom above another structure of this formula, one from the Materials Project in space group P2_1/c."]}, "run_times": {"this_property": ["The learned potential PET-OMat, first guess at the structure, which DFT may not use (28 atoms): 8 s on 4 vCPUs (Intel Xeon).", "The learned potential PET-OMat, screening and relaxations of candidate slabs, 4 runs: from 56 s (at most 96 atoms, 1 face) to 4.7 min (at most 200 atoms, 6 faces) on 16 vCPUs, summing to 11 min.", "r²SCAN+U relaxation in a fixed cell, 13 runs (spin-polarised): from 35 s (28 atoms, 60 k-points, 6 steps) to 7.0 min (84 atoms, 6 k-points, cell with vacuum, 11 steps) on 16 vCPUs, summing to 41 min.", "r²SCAN+U single point, 19 runs (spin-polarised): from 13 s (28 atoms, 54 k-points) to 4.8 min (84 atoms, 16 k-points, cell with vacuum) on 16 vCPUs, summing to 37 min.", "r²SCAN+U single point with band energies, 4 runs (spin-polarised, cell with vacuum): from 5.1 min (84 atoms, 16 k-points, bands at 29 k-points) to 7.7 min (140 atoms, 9 k-points, bands at 17 k-points) on 16 vCPUs (AMD EPYC), summing to 24 min.", "r²SCAN+U single point with band energies (28 atoms, 24 k-points, bands at 1 k-point, spin-polarised): 34 s on 4 vCPUs (Intel Xeon).", "HSE06 single point with band energies (28 atoms, 24 k-points, bands at 2 k-points, spin-polarised): 2.0 min on 16 vCPUs (Intel Xeon).", "HSE06 single point, with its SCF unconverged (84 atoms, 4 k-points, spin-polarised, cell with vacuum): 9.6 min on 32 vCPUs (AMD EPYC).", "HSE06 single point, with its SCF unconverged (56 atoms, 12 k-points, spin-polarised, cell with vacuum): 15 min on 16 vCPUs (AMD EPYC).", "HSE06 single point (84 atoms, 4 k-points, spin-polarised, cell with vacuum): 2.9 h on 32 vCPUs (AMD EPYC).", "HSE06 single point (56 atoms, 6 k-points, spin-polarised, cell with vacuum): 1.7 h on 16 vCPUs (AMD EPYC).", "HSE06 single point, unfinished, 2 runs (56 atoms, spin-polarised, cell with vacuum): 13 h (12 k-points) and 20 h (8 k-points) on 16 vCPUs (AMD EPYC).", "Together these used 678 vCPU-hours.", "These runs were for 4 cuts of its faces together."]}}